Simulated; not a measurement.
{"formula": "Cu4ZnGe", "space_group": "Cmcm", "property": "optical response and colour of a metal", "method": {"name": "r²SCAN", "program": "dft", "known_error": "In our tests on 21 metals, its reflectance near 633 nm missed the measured one by 4 percentage points in the median, but by 19 to 28 in copper, TiN and AuAl₂, and in an earlier test by 38 in VN."}, "notes": ["The spectrum is that of independent particles, without local fields or spin–orbit coupling. The free electrons' damping isn't calculated, but taken as 0.1 eV. The transitions between bands are smeared by 0.1 eV, and their lifetimes, which would smooth peaks and dips, are left out.", "A reflectance is a flat surface's at normal incidence, and the colour is that of its mirror reflection in daylight. They and ε are means over polarisations. The film is free-standing and has that mean ε, and the sunlight is AM1.5G. The sphere is far smaller than the wavelength, and a value for a range is a mean over photon energy.", "r²SCAN puts the filled d bands of Cu too high, so any transitions from them begin too low, in a true metal by some tenths of an eV.", "The lowest plasmon is taken as the first energy at which ε₁ rises through zero with an ε₂ under 2, or under 5 if that zero is sharp. The strongest peak of energy loss can lie far higher. Over 8 eV ε₁ often grazes zero, so the plasmon can be many eV wide, and another zero could have counted. Its energy hasn't been tested against measurement."], "structure": {"cell": {"a": 3.697, "b": 17.212, "c": 4.993}, "sites": [["Cu", "4a", 0, 0, 0], ["Cu", "4c", 0, 0.4246, 0.25], ["Cu", "8f", 0, 0.1492, 0.5037], ["Zn", "4c", 0, 0.2733, 0.25], ["Ge", "4c", 0, 0.5818, 0.25]], "relaxed_in": "r²SCAN", "starting_structure": "a calculated one from the Alexandria database"}, "values": {"unscreened_plasma_energy_of_free_electrons_eV": 6.79, "least_unscreened_plasma_energy_over_polarisations_eV": 5.55, "polarisation_of_plasmon_and_onset": "along a", "lowest_plasmon_eV": 14.86, "interband_onset_eV": null, "reflectance_percent": {"450 nm": 65, "550 nm": 73, "633 nm": 75, "650 nm": 76}, "permittivity_at_633_nm": {"ε1": -17, "ε2": 15}, "interband_ε2": {"0.5 eV": 135, "0.75 eV": 60, "1 eV": 36, "1.25 eV": 25, "1.5 eV": 21, "2 eV": 14, "3 eV": 7.2, "5 eV": 6.6}, "plasmonic_quality_−ε1/ε2_at_633_nm": 1.1, "colour_CIELAB": {"L*": 88, "a*": -1, "b*": 6, "C*": 6}, "sunlight_absorbed_by_an_opaque_piece_percent": 23, "daylight_through_a_10_nm_film_percent": 27, "width_of_hyperbolic_range_eV": 0.0, "absorption_of_a_small_sphere_in_water_um2_per_um3": {"400 to 700 nm": 19, "700 to 1350 nm": 2.4}, "mean_interband_ε2_from_800_to_2500_nm": 48}, "ground_state": {"method": "r²SCAN", "program": "dft", "energy_above_hull_meV_per_atom": 102, "magnetic_order": "none"}, "notes_on_the_results": {"notes": ["The free electrons' plasma energy is 6.79 eV (7.6 along a, 5.5 along b and 7.1 along c). The plasmon is given for light polarised along a, where the crystal conducts best. With the transitions between bands, the lowest plasmon lies at 14.86 eV, where that polarisation's ε₁ rises through zero and ε₂, with the free electrons' part, is 0.98.", "For light polarised along a, the ε₂ of the transitions between bands is already over 1 at 0.3 eV, the lowest energy that is looked at, so no onset is given. A clear window, in which it stays under 1 just above the plasmon, is looked for only where the plasmon lies under 5 eV.", "At 633 nm, depending on the polarisation, it reflects 74% along a, 77% along b and 73% along c, a contrast of 4 points.", "The absorption of a small sphere of it in water has no strong, clear peak between 0.5 and 5 eV, but rises to 80 μm² per μm³ by 5 eV. The sphere's plasmon needs ε₁ near −3.5 and a small ε₂."]}, "run_times": {"this_property": ["r²SCAN single point with independent-particle optics (12 atoms, 400 k-points, 155 bands, k·p interpolation between the k-points): 1.8 min on 4 vCPUs (AMD EPYC)."]}}